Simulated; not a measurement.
{"property": "capture of carriers at a defect's level", "host": "zinc-blende BAs", "formula": "BAs", "space_group": "F-43m", "defect": "As on a site of B", "symbol": "As_B", "level": "(+2/+1)", "series": ["Capture at the levels of As_B in zinc-blende BAs", "Capture at the (+2/+1) level of As_B in zinc-blende BAs, alone and with a neighbouring defect", "Capture at the (+2/+1) level of defects on a site of B in zinc-blende BAs", "Capture at the (+2/+1) level of As on a cation's site, in several hosts"], "method": "Every value is calculated by DFT, and not measured, in our plane-wave PAW DFT code. Each is under its method's name: the screened hybrid HSE06; DD-r²SCAN, which is r²SCAN with a share of 1/ε∞ = 0.107 of unscreened exact exchange; the middle-range hybrid HISS; or plain r²SCAN, whose gap is too narrow. The cell has 216 sites, on r²SCAN's lattice, with a shifted 2×2×2 k-mesh and smooth cutoffs centred on 300 eV (HSE06 and HISS) and 360 eV (DD-r²SCAN and r²SCAN). The defect's runs and the band edges take large frozen cores for As. Each charge's start came from a search of many sites, shapes and spins in r²SCAN and HSE06, on an earlier build. HSE06 relaxed those starts. To find two states that a downhill path joins, one charge's structure is then given the other charge and relaxed. Each method relaxed both states at those spins, and followed each along the line through the minima, with closed shells kept unpolarised. Lower electronic states were searched for at both minima's structures, and not at the other points. The points take a looser SCF tolerance than the default, which moved a test's energy by under 0.2 meV. Where the carrier leaves its orbital on the defect, the difference of the two curves is extended as a straight line. Levels have Kumagai and Oba's correction (Phys. Rev. B 89, 195205), and count from that method's own band edges. The ions beyond the cell are added, as a second vibration that a point charge displaces, to the relaxation energies, Huang–Rhys factors, light, barriers and cross-sections. Cross-sections follow Alkauskas, Yan and Van de Walle (Phys. Rev. B 90, 075202), on each method's anharmonic curves. All take HSE06's electron–phonon coupling with the bands within 26 meV of the edge, uncorrected for the cell's charge, and a point charge's Sommerfeld factor at HSE06's harmonic mean mass. That analysis is by our own code. There is no spin–orbit coupling, dispersion term, vibrational entropy or narrowing of the gap by vibrations.", "lab_check": {"result": "This kind missed most of the marks that were set before it was compared with measurements. Only its levels passed. The figures are HSE06's, mostly for Si, Ge and GaN, and no gate oxide or silicon nitride was checked.", "levels": "Passed in HSE06 and DD-r²SCAN, and missed in the other two. 55 of 57 were found, and missed by 0.13 eV on average (10% of the gap), and by up to 0.67. DD-r²SCAN's missed by 0.13, HISS's by 0.18 and r²SCAN's by 0.28. Differences within a host missed by 0.14 eV, which is 90% of their mean size, though those over 0.2 eV had the right sign in 93% of pairs. The only three in oxides (Ga₂O₃ and ZnO) were all about 0.4 eV too shallow (34 to 71% of their depth). HSE06's gaps of GaN and AlN are 8% too narrow, and the other hybrids' 5 to 16% too wide. Oxides' gaps may be further off.", "relaxation_energies": "Missed. 20 were too large by 0.17 eV on average (53% of the measured mean), as an offset and not a factor, and the other hybrids' were larger still. In GaN about 0.07 eV of that comes from how the measured ones are defined. Changes within a host were good to 28%, and those over 0.1 eV had the right sign in 96% of pairs. Ten phonon energies were 37% too low, largely as they leave out the ions beyond the cell.", "light": "Missed. All 16 energies were too low, by 0.45 eV on average (17%; DD-r²SCAN's missed by 12% and HISS's by 11%) and by up to 1.3 in ZnO, though changes over 0.2 eV within a host all had the right sign. Ten widths in GaN were within 11% on average, but their order was unreliable.", "cross_sections": "Missed badly. 30 of 44 got a value. The 16 that release under three times their relaxation energy were off by a median factor of 10, and by up to 10⁵. The other 14 were off by a median factor of about 6,000, and by up to 10¹⁰ or more, nearly all too low, as were all 7 at attractive centres.", "barriers": "Missed. The cross-sections' own had a value for only 11, which missed by 0.02 eV on average, or as much as their size. Of the 16 classical barriers on the curves, 8 were under 0.1 eV, and the rest were 0.12 to 2.3 eV. So a high barrier or a small cross-section here doesn't show that the real capture is slow."}, "known_error": "A random sample, of 69 levels of 25 defects, was repeated in HSE06 in a cell about twice as large, at one k-point. In gaps over 2 eV the levels moved by 0.3% of the gap on average, the relaxation energies by 1.5% of their mean and the barriers by 5% of theirs. In narrower gaps those were 1.3%, 7% and 27%, the last mostly in a few cases. Cross-sections typically moved under twofold, but at worst by over 10⁵ (in Ge). By the later, fuller set of those repeats, about one in nine distances between the minima, and one in seven Huang–Rhys factors, moved by 10% or more. Searching 26 crossings in all coordinates changed their barriers by about 20% of their mean, and lowered 5 by over 0.1 eV. In a small cell, VASP's HSE06 repeated 172 sums of the two relaxation energies to 0.3% of their mean in the wider gaps, and to 0.5% in the narrower. In one more it ended in another electronic state, and was 55% higher. A barrier that rests on an extended curve is rough. Searching 61 defects again, with three times the random moves, found a lower state at 7 of their 183 stable charges (4%).", "definitions": "Q is the mass-weighted distance along the straight line from the higher charge's minimum (x = 0) to the lower's (x = 1). A charge's relaxation energy is its energy at the other's structure above its own minimum. Its phonon energy is from the cell's curvature along Q about that minimum, and its Huang–Rhys factor counts the phonons in its relaxation. A barrier on the curves is the least classical energy at which the two states meet, with the carrier at its band's edge. Tunnelling or a crossing off the line can make a real activation energy far lower, and a repulsive centre's field adds to it. Marcus's is (released − λ)²/4λ, for the mean relaxation energy λ, where the two are within twofold. A capture is inverted if it releases more than the final charge's relaxation energy. Light's energies are vertical ones, between the level and that band's edge. They're given where they lie in the gap and both charges keep the carrier on the defect, and don't show that it glows. A width is at half height, for a Gaussian. It takes one vibration along the line for all those in the cell, and so is narrower than they would give wherever soft and stiff ones both take part. A cross-section is for direct capture by many phonons alone, into one final structure, and is the coefficient over √(3kT/m), with the density-of-states mass. It leaves out capture through excited or hydrogen-like states, other vibrations, Auger capture and light, so a real one can be far larger. The carrier is taken to be in its band, though many oxides trap holes by themselves. A host's atom between the sites, with an empty site beside it, has sometimes just swung aside by about 1 Å, with its bonds whole. A small v is a vacancy.", "band_gap_eV": {"HSE06": 1.83, "DD-r²SCAN": 1.88, "HISS": 2.15, "r²SCAN": 1.38}, "level_above_valence_band_eV": {"HSE06": 0.84, "DD-r²SCAN": 0.8, "HISS": 1.14, "r²SCAN": 0.47}, "distance_between_the_minima_u½Å": {"HSE06": 0.77, "DD-r²SCAN": 0.79, "HISS": 0.79, "r²SCAN": 0.75}, "longest_move_of_an_atom_Å": {"HSE06": 0.04, "DD-r²SCAN": 0.04, "HISS": 0.04, "r²SCAN": 0.04}, "states": [{"charge": 2, "net_spin_μB": 0, "structure_in_HSE06": "One As lies on a 4-fold site of B, with 4 As at 2.35 Å.", "relaxation_energy_eV": {"HSE06": 0.07, "DD-r²SCAN": 0.08, "HISS": 0.08, "r²SCAN": 0.07}, "phonon_energy_meV": {"HSE06": 33, "DD-r²SCAN": 33, "HISS": 34, "r²SCAN": 33}, "Huang_Rhys_factor": {"HSE06": 2.3, "DD-r²SCAN": 2.4, "HISS": 2.4, "r²SCAN": 2.2}}, {"charge": 1, "net_spin_μB": 1, "structure_in_HSE06": "One As lies on a 4-fold site of B, with 4 As at 2.39 Å.", "relaxation_energy_eV": {"HSE06": 0.07, "DD-r²SCAN": 0.08, "HISS": 0.08, "r²SCAN": 0.07}, "phonon_energy_meV": {"HSE06": 32, "DD-r²SCAN": 32, "HISS": 32, "r²SCAN": 32}, "Huang_Rhys_factor": {"HSE06": 2.3, "DD-r²SCAN": 2.4, "HISS": 2.5, "r²SCAN": 2.2}}], "electron_capture": {"reaction": "As_B(+2) + e⁻ → As_B(+1)", "centre": "attractive", "energy_released_eV": {"HSE06": 0.99, "DD-r²SCAN": 1.08, "HISS": 1.01, "r²SCAN": 0.91}, "barrier_rests_on_an_extended_curve_in": "HSE06, DD-r²SCAN, HISS and r²SCAN", "barrier_on_the_curves_eV": {"HSE06": "over 2.5", "DD-r²SCAN": "over 2.5", "HISS": "over 2.5", "r²SCAN": "over 2.5"}, "Marcus's_barrier_eV": {"HSE06": "over 2.5", "DD-r²SCAN": "over 2.5", "HISS": "over 2.5", "r²SCAN": 2.49}, "emitted_light_eV": {"HSE06": 0.92, "DD-r²SCAN": 1.01, "HISS": 0.93, "r²SCAN": 0.84}, "its_width_at_0_K_eV": {"HSE06": 0.11, "DD-r²SCAN": 0.12, "HISS": 0.12, "r²SCAN": 0.11}, "absorbed_light_that_frees_the_carrier_eV": {"HSE06": 1.06, "DD-r²SCAN": 1.16, "HISS": 1.1, "r²SCAN": 0.98}, "doubts_on_the_cross_section": "In HSE06 the capture releases over three times its relaxation energy, where one vibration gives far too little, and other routes usually take over. An attractive centre often captures much faster through its hydrogen-like states.", "direct_multiphonon_cross_section_at_300_K_cm²": {"HSE06": "under 1e-24", "DD-r²SCAN": "under 1e-24", "HISS": "under 1e-24", "r²SCAN": "under 1e-24"}, "in_HSE06": {"coupling_eV_per_u½Å": 0.021, "coupling_taken_at": "As_B(+1)", "Sommerfeld_factor_at_300_K": 18.0}}, "hole_capture": {"reaction": "As_B(+1) + h⁺ → As_B(+2)", "centre": "repulsive", "energy_released_eV": {"HSE06": 0.84, "DD-r²SCAN": 0.8, "HISS": 1.14, "r²SCAN": 0.47}, "barrier_on_the_curves_eV": {"HSE06": 2.0, "DD-r²SCAN": 1.67, "HISS": "over 2.5", "r²SCAN": 0.54}, "Marcus's_barrier_eV": {"HSE06": 1.97, "DD-r²SCAN": 1.63, "HISS": "over 2.5", "r²SCAN": 0.56}, "emitted_light_eV": {"HSE06": 0.76, "DD-r²SCAN": 0.72, "HISS": 1.05, "r²SCAN": 0.4}, "its_width_at_0_K_eV": {"HSE06": 0.12, "DD-r²SCAN": 0.12, "HISS": 0.12, "r²SCAN": 0.11}, "absorbed_light_that_frees_the_carrier_eV": {"HSE06": 0.91, "DD-r²SCAN": 0.87, "HISS": 1.22, "r²SCAN": 0.54}, "doubts_on_the_cross_section": "In HSE06 the capture releases over three times its relaxation energy, where one vibration gives far too little, and other routes usually take over. The coupling along the line is very weak, as it is where symmetry forbids it, so other vibrations, or a band just past the edge, may carry the capture.", "direct_multiphonon_cross_section_at_300_K_cm²": {"HSE06": "under 1e-24", "DD-r²SCAN": "under 1e-24", "HISS": "under 1e-24", "r²SCAN": "under 1e-24"}, "in_HSE06": {"coupling_eV_per_u½Å": 0.0001, "coupling_taken_at": "As_B(+2)", "Sommerfeld_factor_at_300_K": 0.023}}, "agreement_between_methods": {"the_level_lies": {"in the gap's lower half": "HSE06, DD-r²SCAN and r²SCAN", "in the gap's upper half": "HISS"}, "the_lower_barrier_on_the_curves_is": {"the hole's": "HSE06, DD-r²SCAN and r²SCAN", "neither, within 0.05 eV or both too high": "HISS"}, "the_electron's_capture_is": {"inverted": "HSE06, DD-r²SCAN, HISS and r²SCAN"}, "the_hole's_capture_is": {"inverted": "HSE06, DD-r²SCAN, HISS and r²SCAN"}, "range_of_λ_among_the_hybrids_as_percent_of_its_mean": 10}, "atoms_in_HSE06": {"orbital_that_takes_the_carrier": "By Löwdin's projections at x = 0.5 and one k-point, which can make like atoms differ, it has 16% on As1 (mostly s), 12% on As2 (mostly p), 12% on As3 (mostly p), 12% on As5 (mostly p) and 10% on As4 (mostly p), and 6% on the half of the atoms that is furthest from the defect.", "bonds_and_near_distances_that_change_most_Å_from_+2_to_+1": ["As2–As1 2.352 → 2.394", "As3–As1 2.353 → 2.394", "As5–As1 2.353 → 2.393", "As4–As1 2.353 → 2.393", "B2–As5 2.053 → 2.043", "B1–As2 2.053 → 2.043"], "columns": "atom | place at x = 0, in Å from the defect's middle | move to x = 1, in Å | moments at x = 0 and 1, in μB | Bader charges likewise", "nearest_atoms": ["As1 | 0.00 0.00 0.00 | 0.00 0.00 0.00 | 0.00 0.08 | -0.11 -0.03", "As2 | -1.36 1.36 -1.36 | -0.02 0.02 -0.02 | 0.00 0.11 | -0.18 -0.24", "As3 | 1.36 1.36 1.36 | 0.02 0.02 0.02 | 0.00 0.11 | -0.18 -0.24", "As4 | 1.36 -1.36 -1.36 | 0.02 -0.02 -0.02 | 0.00 0.10 | -0.18 -0.24", "As5 | -1.36 -1.36 1.36 | -0.02 -0.02 0.02 | 0.00 0.10 | -0.18 -0.24", "B1 | -2.44 2.44 0.02 | 0.00 0.00 -0.01 | 0.00 0.01 | 0.21 0.22", "B2 | -2.44 -2.44 -0.02 | 0.00 0.00 0.01 | 0.00 0.01 | 0.21 0.22"]}, "curves_in_HSE06": {"columns": "x | Q in u½Å | the cell's energy in eV above its own minimum, of As_B(+2) | of As_B(+1). Brackets mark a point that the curve leaves out, as one charge's electrons are changing their state there or before it, and a dash one that wasn't obtained.", "points": ["-5.42 | -4.15 | 2.622 | (3.312)", "-4.07 | -3.12 | 1.418 | 2.010", "-2.74 | -2.10 | 0.616 | 1.065", "-1.36 | -1.05 | 0.147 | 0.415", "0.00 | 0.00 | 0.000 | 0.072", "0.25 | 0.19 | 0.005 | 0.040", "0.50 | 0.38 | 0.019 | 0.018", "0.75 | 0.58 | 0.042 | 0.004", "1.00 | 0.77 | 0.074 | 0.000", "2.40 | 1.84 | 0.410 | 0.135", "3.97 | 3.04 | 1.079 | 0.588", "5.63 | 4.32 | 2.094 | 1.385", "7.45 | 5.71 | 3.511 | 2.583"]}, "host_crystal": {"primitive_cell_Å": ["2.3922 -2.3922 0.0000", "-2.3922 0.0000 -2.3922", "2.3922 2.3922 0.0000"], "supercell_matrix": [[-3, 0, 3], [-3, 0, -3], [-3, -6, -3]], "nearest_image_Å": 14.4, "means_over_directions_in_r²SCAN": {"optical_permittivity": 9.33, "static_permittivity": 9.39, "mean_longitudinal_optical_phonon_meV": 87}, "masses_of_one_band_and_valley_in_HSE06": {"electron": {"density_of_states": 0.35, "harmonic_mean": 0.28}, "hole": {"density_of_states": 0.47, "harmonic_mean": 0.22}}}, "run_times": ["HSE06 relaxation and search for lower electronic states in our DFT code, 3 runs (216 atoms): 25 to 30 s each on one H100.", "HSE06 in our DFT code: both charges' relaxations, the points of both curves, and the searches for lower electronic states (216 atoms): 226 s on one H100.", "HSE06 relaxation of the perfect supercell, and band edges in the primitive cell, in our DFT code (216 atoms): 12 s on one H200.", "HSE06 electron–phonon couplings with the band edges in our DFT code (216 atoms): 152 s on one H100.", "DD-r²SCAN in our DFT code: both charges' relaxations, the points of both curves, and the searches for lower electronic states (216 atoms): 310 s on one H100.", "DD-r²SCAN relaxation of the perfect supercell, and band edges in the primitive cell, in our DFT code (216 atoms): 22 s on one H200.", "HISS in our DFT code: both charges' relaxations, the points of both curves, and the searches for lower electronic states (216 atoms): 275 s on one H100.", "HISS relaxation of the perfect supercell, and band edges in the primitive cell, in our DFT code (216 atoms): 29 s on one H200.", "r²SCAN in our DFT code: both charges' relaxations, the points of both curves, and the searches for lower electronic states (216 atoms): 1,739 s on 32 vCPUs (AMD EPYC 9755).", "r²SCAN relaxation of the perfect supercell, and band edges in the primitive cell, in our DFT code (216 atoms): 34 s on 32 vCPUs (AMD EPYC)."]}